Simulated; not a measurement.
{"formula": "UPdSb2", "space_group": "P4/nmm", "property": "altermagnetism and spin splitting", "method": {"name": "r²SCAN", "program": "dft", "known_error": "Its classing of a given order agreed with a second analysis for all 137 antiferromagnets in our tests, so it is as sure as the calculated order and structure."}, "notes": ["These values belong to the calculated collinear order, which may well not be the real one, and another order would have others.", "The values leave out spin–orbit coupling.", "The remaining notes are on the crystal's structure and ground state.", "A partly filled 5f shell has several states in r²SCAN, and a calculation can end in one that is up to 0.1 eV per atom above the lowest, with another gap and another ranking of the magnetic orders. In our tests, r²SCAN's volumes for metals with moments on uranium ran from 4% too small to 7% too large.", "The moments on uranium are the spins alone, without the orbital moment, which opposes the spin and is usually as large or larger. The real moments on uranium, and their order, may be quite different, and in many such metals they vanish.", "DFT can miss strong correlation in the 5f bands of uranium, so the real states at the Fermi level may be quite different.", "r²SCAN can give a metal moments that are too large, or that the real one lacks, and can choose the wrong order."], "caution": "The crystal's structure or ground state is in some doubt; see the notes after the results.", "values": {"is_altermagnet": false, "largest_spin_moment_within_a_sphere_μB": 2.47}, "structure": {"origin_choice": 2, "cell": {"a": 4.398, "c": 9.807}, "sites": [["U", "2c", 0.25, 0.25, 0.2477], ["Pd", "2a", 0.75, 0.25, 0], ["Sb", "2b", 0.75, 0.25, 0.5], ["Sb", "2c", 0.25, 0.25, 0.834]], "relaxed_in": "r²SCAN", "starting_structure": "a calculated one from the Materials Project"}, "ground_state": {"method": "r²SCAN", "program": "dft", "energy_above_hull_meV_per_atom": 0, "magnetic_order": "antiferromagnetic"}, "notes_on_the_results": {"notes": ["In the calculated order, spins are parallel out to 4.40 Å, and opposed in all of the U–U pairs at 5.77 Å and in all at 5.84 Å. The real crystal's pattern can be another.", "It isn't an altermagnet, since an inversion takes one spin's atoms to the other's, which makes the two spins' bands the same at every k-point. None of the orders that were searched is one.", "The remaining notes are on the crystal's structure and ground state.", "A distortion to a lower symmetry strains the crystal by up to 1.1% and shifts atoms by up to 0.05 Å, which is averaged out in the structure that is given.", "Spin–orbit coupling takes the ground state's density of states at the Fermi level from 0.57 to 0.41 per eV per atom. So large a change may come from a sharp peak, and is then unreliable."]}}